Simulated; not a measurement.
{"formula": "PbSnCl6", "space_group": "R-3", "property": "relaxed structure and formation energy", "method": {"name": "r²SCAN+rVV10", "program": "dft"}, "notes": ["A learned potential took the relaxation's first steps, and DFT finished it. No distortion of lower symmetry was looked for, except any that an order of spins or orbitals brings, so the crystal may be unstable against one.", "The values with spin–orbit coupling rest on a further run, with no atom moved. All the others leave it out. In our tests on four compounds of Pb, formation energies lay 0.12 eV per atom below measured enthalpies on average without the coupling, and 0.03 below with it.", "The hull is built from a list of measured and predicted phases of these elements, in the same method. Most of those were relaxed by a learned potential and then loosely by DFT, which in a few left the potential's cell as it was.", "Without spin–orbit coupling, which lowers free atoms of Tl, Pb, Bi and Po, the cohesive energy is too high.", "The formation energy is relative to fcc Pb, grey Sn and Cl₂ molecules.", "Our list of phases has no other structure of this formula, so none was compared.", "Without spin–orbit coupling, the gap in r²SCAN+rVV10 of a halide of Tl or Pb is typically about 10% too narrow."], "values": {"formation_energy_eV_per_atom": -1.277, "energy_above_hull_meV_per_atom": 11, "cohesive_energy_eV_per_atom": 3.08, "band_gap_eV": 2.86, "gap_is_direct": false, "least_direct_gap_eV": 3.04, "density_g_per_cm3": 4.11, "volume_Å3_per_atom": 27.17, "magnetic_order": "none", "formation_energy_with_spin_orbit_eV_per_atom": -1.234, "band_gap_with_spin_orbit_eV": 2.77, "least_direct_gap_with_spin_orbit_eV": 2.94, "dimensions_of_bonding": 3, "is_polar": false, "nearest_neighbours_Å": {"Sn–Cl": 2.45, "Pb–Cl": 2.91}, "neighbours": {"Pb": "6 Cl at 2.91 Å [PbCl₆ octahedron]", "Sn": "6 Cl at 2.45 Å [SnCl₆ octahedron]", "Cl": "1 Sn at 2.45 Å and 1 Pb at 2.91 Å (Sn–Cl–Pb 127°)"}, "lowest_mixture_of_other_formulas": [{"formula": "SnCl4", "space_group": "P2_1/c", "share_of_atoms": 0.625, "formation_energy_eV_per_atom": -1.183, "structure_is_from": "the Materials Project"}, {"formula": "PbCl2", "space_group": "Pnma", "share_of_atoms": 0.375, "formation_energy_eV_per_atom": -1.464, "structure_is_from": "the Materials Project"}], "energy_above_that_mixture_meV_per_atom": 11}, "structure": {"cell": {"a": 6.459, "c": 18.052}, "sites": [["Pb", "3a", 0, 0, 0], ["Sn", "3b", 0, 0, 0.5], ["Cl", "18f", 0.004, 0.3768, 0.0893]], "relaxed_in": "r²SCAN+rVV10", "before_relaxation": {"source": "a calculated one from the Alexandria database", "space_group": "R-3", "cell": {"a": 6.677, "c": 18.38}, "sites": [["Pb", "3a", 0, 0, 0], ["Sn", "3b", 0, 0, 0.5], ["Cl", "18f", 0.0175, 0.3738, 0.0895]]}}, "notes_on_the_results": {"notes": ["Through its 6 Cl, Pb shares corners with 6 Sn. Through its 6 Cl, Sn shares corners with 6 Pb.", "No moments survive from a start with parallel spins.", "The band gap is indirect, from a point near k = (0.13, 0.18, 0.3) to the zone-boundary point k = (0.5, 0, 0.5). The least direct gap lies at a point near k = (0.34, 0.06, 0.38). Here k is in the reciprocal axes of the conventional cell."], "on_the_method": {"known_error": "On compounds with a large volume per atom in our tests, it missed measured formation enthalpies by 0.06 eV per atom and volumes by 1.7% on average. Its competing phases and elements may have used any of our builds. Put on one zero, their energies agreed within 0.13 meV per atom in nine of ten, but about one magnetic run in fifty ended in another state."}}, "run_times": {"relaxation_and_ground_state": ["The learned potential PET-MAD, first guess at the structure, which DFT may not use (8 atoms): 7 s on 4 vCPUs (Intel Xeon).", "r²SCAN+rVV10 single point, 3 runs (8 atoms): from 5 s (3×3×3 k-mesh) to 10 s (50 k-points, spin-polarised) on 4 vCPUs (Intel Xeon), summing to 24 s.", "r²SCAN+rVV10 relaxation (8 atoms, 50 k-points, 5 steps): 8 s on 4 vCPUs (Intel Xeon).", "r²SCAN+rVV10 single point with band energies, 4 runs (8 atoms, 50 k-points): from 7 s (bands at 46 k-points) to 13 s (bands at 69 k-points) on 4 vCPUs (Intel Xeon), summing to 38 s.", "r²SCAN+rVV10+SOC single point with band energies (8 atoms, 3×3×3 k-mesh, bands at 10 k-points): 4 s on 16 vCPUs (Intel Xeon).", "Together these used 6.2 vCPU-minutes."]}}